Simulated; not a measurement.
{"formula": "Cd3SiO5", "space_group": "P4/nmm", "property": "refractive index and optical absorption", "method": {"name": "r²SCAN by independent particles, moved to HSE06's gap, without excitons, local fields, phonons or spin–orbit coupling", "program": "dft", "known_error": "In our tests on 54 crystals with direct gaps over 1.2 eV, it missed the refractive index measured below the gap by 3% on average, while Abbe numbers were about a quarter too high, and absorption near the edge was often only half the measured."}, "notes": ["The onsets share the error of HSE06's gap. In our tests on 31 oxides and halides of Zn, Cd, Ga, In, Ge, Sn or Sb, HSE06's gap was nearly always narrower than the measured one, by 0.55 eV on average.", "The remaining notes are on the crystal's structure and ground state.", "The gap of an oxide of Zn, Cd, In or tetravalent Sn in r²SCAN is often half the real one."], "values": {"refractive_index_at_long_wavelengths": 1.93, "electronic_permittivity": 3.73, "refractive_index_at_589_nm": 1.99, "refractive_index_at_589_nm_by_polarisation": {"across c": 1.99, "along c": 1.98}, "birefringence_at_long_wavelengths": 0.01, "birefringence_at_589_nm": 0.012, "abbe_number": null, "onset_of_direct_absorption_at_1_per_μm_eV": 3.41, "onset_above_band_gap_eV": 0.89, "onset_of_direct_absorption_at_10_per_μm_eV": 3.99, "direct_absorption_at_589_nm_per_μm": 0, "efficiency_of_an_ideal_solar_cell_0.5_μm_thick_by_direct_absorption_percent": 1.9}, "structure": {"origin_choice": 2, "cell": {"a": 6.827, "c": 4.997}, "sites": [["Cd", "2c", 0.25, 0.25, 0.4647], ["Cd", "4d", 0, 0, 0], ["Si", "2b", 0.75, 0.25, 0.5], ["O", "2c", 0.25, 0.25, 0.8938], ["O", "8i", 0.25, 0.5607, 0.3008]], "relaxed_in": "r²SCAN", "starting_structure": "a calculated one from the Materials Project"}, "ground_state": {"method": "r²SCAN", "program": "dft", "energy_above_hull_meV_per_atom": 1, "magnetic_order": "none"}, "notes_on_the_results": {"notes": ["Every transition is moved up by 0.96 eV, which makes the least direct gap 2.52 eV, as in HSE06. That is also its band gap.", "The transition across r²SCAN's least direct gap, at Γ, is forbidden or nearly so: its Kane energy 2|p|²/m is under 0.01 eV. The first transition at that point whose mean Kane energy is 1 eV or more lies 0.86 eV higher.", "Direct absorption that is under 1 per μm, but can still matter in a thick piece, begins at the least direct gap of 2.52 eV.", "Some polarisation reaches 1 per μm at 3.37 eV, and at 3.47 eV all of them do, a spread of 0.09 eV. By axis, it is first reached at 3.47 eV across c and 3.37 eV along c.", "Up to 10 eV, the mean ε₂, smoothed, has peaks of 2.2 at 6.0 eV and 3.3 at 8.7 eV.", "The mean index rises by 0.0475 from 656 to 486 nm, for an Abbe number of 20.8, which doesn't count, since the crystal absorbs at or near those wavelengths.", "Sunlight (AM1.5G) offers 6.0 mA/cm² above the band gap of 2.52 eV, of which a film 500 nm thick on a mirror, with no reflection at its front, absorbs 1.0. With only the radiative loss of a perfect absorber with that gap, a film's efficiency would be 1.9%."]}, "run_times": {"this_property": ["HSE06 single point with band energies (18 atoms, 54 k-points, bands at 4 k-points): 38 s on 16 vCPUs (AMD EPYC).", "r²SCAN single point with independent-particle optics, 2 runs (18 atoms, 72 k-points): 19 s (1 k-point for the optics, 26 empty bands) and 6.2 min (52 empty bands) on 4 vCPUs (AMD EPYC).", "Together these used 36 vCPU-minutes."]}}